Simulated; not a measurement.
{"formula": "PdAg2S", "space_group": "Cmcm", "property": "orbital make-up of the electronic states", "method": {"name": "r²SCAN, with Löwdin's projections of the states", "program": "our DFT code", "known_error": "In our tests on 61 crystals, our DFT code and VASP agreed within 0.05 eV on a centre and 1 point on a share nine times in ten, but another choice of orbitals often changes a share by 10 to 60% of itself, and typically moves a centre by 0.1 eV, or by 0.3 for an early metal's d and 0.7 for a metal's p."}, "notes": ["Our DFT code projects the states on free atoms' orbitals, made orthogonal by Löwdin's method, and our own script averages over energy, so counts and shares are approximate.", "A shell's centre is the mean energy of the middle 80% of its filled states, over all its element's atoms, and its marks are the means around their 10% and 90% points. Its count includes its share of the bonds, so a formally empty shell has one too.", "Energies are from the Fermi level, and states are counted down to −12 eV, or −17 for S 3p. A shell may have gaps between its marks, so its centre is a mean and needn't be a level. Weight in a distant band can pull a mark far out, and the centre too.", "Densities of states are of both spins, and are converged to about 5%, except beside narrow peaks and in dips. Those at the Fermi level are averaged over about 0.1 eV, so beside a steep edge they take in its tail.", "The rest of the states lies in shells that aren't named, such as most elements' outer s, or in no orbital, as between the atoms. Most metals' empty p shells aren't projected on, so their neighbours' counts and shares take in part of that weight.", "The remaining notes are on the crystal's structure and ground state.", "r²SCAN puts Cu's and Ag's filled d levels too high, so such a compound's gap is typically 0.6 to 1.1 eV too narrow, and can close."], "structure": {"cell": {"a": 8.034, "b": 5.817, "c": 5.949}, "sites": [["Pd", "4a", 0, 0, 0], ["Ag", "8g", 0.1917, 0.3285, 0.25], ["S", "4c", 0, 0.6951, 0.25]], "relaxed_in": "r²SCAN", "starting_structure": "a calculated one from the Open Quantum Materials Database"}, "values": {"filled_shells": {"Pd 4d": {"electrons_per_atom": 9.3, "centre_eV": -2.97, "lower_mark_eV": -5.5, "upper_mark_eV": -1.5}, "Ag 4d": {"electrons_per_atom": 9.9, "centre_eV": -4.58, "lower_mark_eV": -5.8, "upper_mark_eV": -3.1}, "S 3p": {"electrons_per_atom": 4.7, "centre_eV": -4.75, "lower_mark_eV": -7.1, "upper_mark_eV": -1.2}}, "states_at_the_fermi_level_per_eV_per_atom": 0.1, "mean_states_per_eV_per_atom_in_ranges_from_the_fermi_level": {"−1.5 to 0 eV": 0.33, "−0.3 to 0 eV": 0.088, "0 to 0.3 eV": 0.1, "0 to 1.5 eV": 0.23}, "shares_at_the_fermi_level_percent": {"Pd 4d": 33, "S 3p": 25, "Ag 4d": 6, "the rest": 36}, "states_at_the_fermi_level_per_eV_per_atom_of_its_element": {"Pd 4d": 0.14, "Ag 4d": 0.012, "S 3p": 0.1}}, "ground_state": {"method": "r²SCAN", "program": "our DFT code", "energy_above_hull_meV_per_atom": 38, "magnetic_order": "none"}, "notes_on_the_results": {"notes": ["Within 1.5 eV of the Fermi level the density of states, per eV and atom and averaged over about 0.1 eV, is highest (0.69) at −1.10 eV. It stays above half of that from −1.38 to −0.73 eV. Within 1.5 eV of the Fermi level it is lowest (0.081) at −0.25 eV."]}, "run_times": {"this_property": ["Our DFT code, r²SCAN single point with density of states (8 atoms, 384 k-points, 2,156-point k-mesh for the density of states): 16 s on 16 vCPUs (AMD EPYC)."]}}